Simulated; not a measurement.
{"formula": "K4Er3ScO8", "space_group": "R-3m", "property": "point defect", "of": {"defect": "K on Er's site"}, "method": {"name": "HSE06 supercell at one k-point, with the atoms held where r²SCAN left them after a search in PBEsol, and corrected for its size", "program": "VASP 6.6.1, with our DFT code for the band gap and the permittivities, and pydefect 0.10.1 for the correction", "known_error": "This sort of defect wasn't checked systematically, but donors' levels deeper than 0.1 eV were 0.3 eV from measured ones on average, and anion vacancies' 0.5 eV; it binds localised holes less deeply than our study in r²SCAN, by up to 2 eV in the widest gaps."}, "notes": ["Charges from 0 to −2 were calculated, in a supercell of 64 atoms whose images lie 9.9 Å apart. There, at one mean-value k-point, away from Γ, VASP relaxed eight defect structures with PBEsol, and then, with r²SCAN, the best at each charge that the defect held. A relaxation stops, often at its first step in the second functional, once it is predicted to gain under 4 meV more in the first or 8 meV in the second, and that gain is counted. One that runs out of steps may have up to 50 meV left. The size correction (after Kumagai and Oba) uses a static permittivity of 8.7 to 18.5 by axis.", "Only the nearest neighbours are listed, so longer bonds may be left out.", "The remaining notes are on the crystal's structure and ground state.", "Er is calculated as trivalent, with its 4f electrons held in the core, so their moment and levels are left out. Its PAW file is pslibrary's, regenerated with an added f projector that was set by agreement with VASP.", "The gap in r²SCAN is usually too narrow, but the 4f levels that are left out, above all Pr's and Tb's, can really lie inside a wide gap, and make the real one narrower still."], "caution": "Some of these results are doubtful; see the notes after them.", "structure": {"cell": {"a": 6.724, "c": 18.493}, "sites": [["K", "3a", 0, 0, 0], ["K", "9e", 0.5, 0, 0], ["Er", "9d", 0.5, 0, 0.5], ["Sc", "3b", 0, 0, 0.5], ["O", "6c", 0, 0, 0.2285], ["O", "18h", 0.1617, 0.8383, 0.5607]], "relaxed_in": "r²SCAN", "starting_structure": "a calculated one from the Alexandria database"}, "values": {"host_band_gap_eV": 5.5, "stable_charges": [0, -1, -2], "further_charges_may_be_stable": true, "transition_levels": [{"charges": "0/-1", "above_valence_band_eV": null, "below_conduction_band_eV": null}, {"charges": "-1/-2", "above_valence_band_eV": 1.2, "below_conduction_band_eV": 4.3}]}, "ground_state": {"method": "r²SCAN", "program": "our DFT code", "energy_above_hull_meV_per_atom": 11, "magnetic_order_without_4f_moments": "none"}, "notes_on_the_results": {"notes": ["VASP then ran HSE06 on three of the defect's structures and on the perfect cell, with the atoms held. Those are the states that were stable in r²SCAN or might become so, and the hybrid hasn't tested any other charge. The valence-band top is the perfect cell's highest level, moved by r²SCAN's step from its k-point to the true top, and the gap of 5.5 eV is HSE06's by our DFT code. The 4f electrons of Er are held in the core, so any band edge, level or trapping that they would bring is left out.", "As the Fermi level rises through the gap, the defect's charge goes from 0 to −1, then −2. (0/−1) isn't settled: at a charge of 0, a further hole may well be held like the one before it, but this method can't show by how much. (−1/−2) lies 1.20 eV above the valence-band top and 4.30 eV below the conduction-band bottom. It isn't known whether the defect can turn positive.", "Counting from the valence-band top, the study from r²SCAN's energies, in the same gap, has (0/−1) not settled; (−1/−2) at 1.72 eV. That study's energy at a charge of −1 isn't plain r²SCAN's, whose self-interaction tends to spread a carrier. The trapped hole's energy is taken from its orbital, as calculated in the same structure without that carrier.", "At a charge of −2, it has 6 O at 2.52 Å, where Er had 6 O at 2.26 Å. At a charge of −1, with one unpaired electron and 76% of the atoms' spin on one O, it has 6 O at 2.49 to 2.54 Å, where Er had 6 O at 2.26 Å.", "With self-interaction taken out, the study in r²SCAN traps a hole 1.72 eV from the valence-band top, at a charge of −1. Methods can differ by half an eV or more on such a carrier, even on one structure.", "HSE06 often makes so wide a gap too narrow, by a few tenths of an eV or, in the widest, by over 2 eV, so levels may lie further from one edge or both than is given, and one just inside the true gap may be missed."]}, "run_times": {"this_property": ["Our DFT code, r²SCAN single point (16 atoms, 50 k-points): 3 s on 4 vCPUs (AMD EPYC).", "Our DFT code, HSE06 single point with band energies (16 atoms, 25 k-points, bands at 1 k-point): 52 s on 16 vCPUs (Intel Xeon).", "Our DFT code, r²SCAN single point with band energies (16 atoms, 108 k-points, bands at 4 k-points): 19 s on 4 vCPUs (Intel Xeon).", "Our DFT code, r²SCAN DFPT Γ-point phonons, permittivity and Born charges with their ground state (16 atoms, 50 k-points, 72-point k-mesh for the field's response in a reduced basis): 8.0 min on 16 vCPUs (Intel Xeon).", "pydefect, finite-size charge corrections, 16 runs: 2 to 7 s each on 4 vCPUs, summing to 53 s.", "Its runs, timed or not, include those on the perfect crystal, and the semilocal search for the defect's structures."]}}